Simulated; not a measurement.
{"formula": "MnTi4(PO4)6", "space_group": "R-3", "property": "infrared spectrum", "method": {"name": "r²SCAN+U (U = 1.7 eV on Mn and 1.4 eV on Ti), from the harmonic vibrations at Γ and the Born charges, with those charges from Berry phases, and with the electronic permittivity in HSE06", "program": "dft", "known_error": "In our tests of r²SCAN on 200 measured infrared and Raman lines of 41 crystals, half of the frequencies were within 1.6% and nine in ten within 7%, soft ones worst, but no intensity was compared with a measurement; none of those tests was on a magnet."}, "notes": ["In our tests HSE06's electronic permittivity was 5% below the measured one in MnO, and 7 to 25% below PBEsol+U's in four oxides.", "By symmetry, the optical modes are 17Ag + 17Eg, seen in Raman spectra alone; and 17Au + 17Eu, seen in infrared spectra alone.", "Only a few kinds of bond are examined in naming a mode's motion, so it may also stretch others.", "The lines are at their harmonic, transverse frequencies. Stability away from Γ wasn't calculated. Intensities are areas, averaged over directions and for a mole of the formula as it's written. A relative one has the largest as 100, and is null where symmetry forbids the line. Brackets give the direction of the field that is absorbed. Only the main shares of the kinetic energy are given.", "The remaining notes are on the crystal's structure and ground state.", "In our tests on oxides of divalent Mn or Ni, the gap in r²SCAN with a U was mostly too narrow, by up to 1.8 eV.", "r²SCAN+U can choose the wrong magnetic order, or give one to a crystal that really has none."], "caution": "The crystal's structure or ground state is in some doubt; see the notes after the results.", "values": {"infrared_active_lines": 34, "strongest_line_cm-1": 948, "its_intensity_km_per_mol": 12249, "total_intensity_km_per_mol": 53568, "highest_polar_longitudinal_frequency_cm-1": 1283, "lines": [{"frequency_cm-1": 71, "symmetry": "Ag", "relative_intensity": null, "raman_active": true, "kinetic_energy": "O 99%", "motion": "turns PO₄ groups"}, {"frequency_cm-1": 75, "symmetry": "Eg", "relative_intensity": null, "raman_active": true, "kinetic_energy": "O 90%", "motion": "turns PO₄ groups"}, {"frequency_cm-1": 101, "symmetry": "Eu (⊥ c)", "relative_intensity": 0, "raman_active": false, "kinetic_energy": "O 76%"}, {"frequency_cm-1": 110, "symmetry": "Eu (⊥ c)", "relative_intensity": 0, "raman_active": false, "kinetic_energy": "Mn 74%, O 16%"}, {"frequency_cm-1": 144, "symmetry": "Au (∥ c)", "relative_intensity": 0, "raman_active": false, "kinetic_energy": "O 91%", "motion": "turns PO₄ groups"}, {"frequency_cm-1": 148, "symmetry": "Eg", "relative_intensity": null, "raman_active": true, "kinetic_energy": "O 71%, P 18%", "motion": "shifts PO₄ groups"}, {"frequency_cm-1": 153, "symmetry": "Ag", "relative_intensity": null, "raman_active": true, "kinetic_energy": "O 50%, Ti 33%, P 17%"}, {"frequency_cm-1": 160, "symmetry": "Au (∥ c)", "relative_intensity": 0, "raman_active": false, "kinetic_energy": "O 67%, Mn 21%", "motion": "turns PO₄ groups"}, {"frequency_cm-1": 169, "symmetry": "Eg", "relative_intensity": null, "raman_active": true, "kinetic_energy": "O 60%, Ti 25%, P 15%"}, {"frequency_cm-1": 181, "symmetry": "Au (∥ c)", "relative_intensity": 0, "raman_active": false, "kinetic_energy": "O 74%, P 20%", "motion": "shifts PO₄ groups"}, {"frequency_cm-1": 184, "symmetry": "Ag", "relative_intensity": null, "raman_active": true, "kinetic_energy": "O 83%, P 16%"}, {"frequency_cm-1": 186, "symmetry": "Eu (⊥ c)", "relative_intensity": 3, "raman_active": false, "kinetic_energy": "O 48%, Ti 37%"}, {"frequency_cm-1": 199, "symmetry": "Ag", "relative_intensity": null, "raman_active": true, "kinetic_energy": "O 44%, Ti 32%, P 24%"}, {"frequency_cm-1": 206, "symmetry": "Eg", "relative_intensity": null, "raman_active": true, "kinetic_energy": "O 51%, Ti 29%, P 19%"}, {"frequency_cm-1": 214, "symmetry": "Au (∥ c)", "relative_intensity": 4, "raman_active": false, "kinetic_energy": "O 51%, Mn 43%"}, {"frequency_cm-1": 225, "symmetry": "Eu (⊥ c)", "relative_intensity": 1, "raman_active": false, "kinetic_energy": "O 85%", "motion": "turns PO₄ groups"}, {"frequency_cm-1": 244, "symmetry": "Eg", "relative_intensity": null, "raman_active": true, "kinetic_energy": "O 83%", "motion": "turns PO₄ groups"}, {"frequency_cm-1": 257, "symmetry": "Ag", "relative_intensity": null, "raman_active": true, "kinetic_energy": "O 78%"}, {"frequency_cm-1": 259, "symmetry": "Eu (⊥ c)", "relative_intensity": 9, "raman_active": false, "kinetic_energy": "O 76%, P 18%", "motion": "shifts PO₄ groups"}, {"frequency_cm-1": 266, "symmetry": "Au (∥ c)", "relative_intensity": 0, "raman_active": false, "kinetic_energy": "O 77%"}, {"frequency_cm-1": 269, "symmetry": "Eg", "relative_intensity": null, "raman_active": true, "kinetic_energy": "O 86%"}, {"frequency_cm-1": 283, "symmetry": "Eu (⊥ c)", "relative_intensity": 4, "raman_active": false, "kinetic_energy": "O 84%, Ti 15%", "motion": "turns PO₄ groups"}, {"frequency_cm-1": 288, "symmetry": "Ag", "relative_intensity": null, "raman_active": true, "kinetic_energy": "O 51%, Ti 44%"}, {"frequency_cm-1": 292, "symmetry": "Au (∥ c)", "relative_intensity": 6, "raman_active": false, "kinetic_energy": "O 62%, Ti 28%"}, {"frequency_cm-1": 311, "symmetry": "Ag", "relative_intensity": null, "raman_active": true, "kinetic_energy": "O 56%, Ti 43%"}, {"frequency_cm-1": 319, "symmetry": "Eu (⊥ c)", "relative_intensity": 30, "raman_active": false, "kinetic_energy": "O 58%, Ti 40%"}, {"frequency_cm-1": 340, "symmetry": "Au (∥ c)", "relative_intensity": 33, "raman_active": false, "kinetic_energy": "O 63%, Ti 33%", "motion": "stretches Ti–O"}, {"frequency_cm-1": 348, "symmetry": "Eg", "relative_intensity": null, "raman_active": true, "kinetic_energy": "O 63%, Ti 32%"}, {"frequency_cm-1": 353, "symmetry": "Eu (⊥ c)", "relative_intensity": 53, "raman_active": false, "kinetic_energy": "O 69%, Ti 28%"}, {"frequency_cm-1": 363, "symmetry": "Eg", "relative_intensity": null, "raman_active": true, "kinetic_energy": "O 66%, Ti 31%"}, {"frequency_cm-1": 366, "symmetry": "Eu (⊥ c)", "relative_intensity": 5, "raman_active": false, "kinetic_energy": "O 92%", "motion": "bends PO₄ groups"}, {"frequency_cm-1": 370, "symmetry": "Au (∥ c)", "relative_intensity": 2, "raman_active": false, "kinetic_energy": "O 53%, Ti 39%"}, {"frequency_cm-1": 378, "symmetry": "Ag", "relative_intensity": null, "raman_active": true, "kinetic_energy": "O 82%, P 16%"}, {"frequency_cm-1": 425, "symmetry": "Eu (⊥ c)", "relative_intensity": 2, "raman_active": false, "kinetic_energy": "O 92%", "motion": "bends PO₄ groups"}, {"frequency_cm-1": 435, "symmetry": "Eg", "relative_intensity": null, "raman_active": true, "kinetic_energy": "O 78%, Ti 19%", "motion": "bends PO₄ groups"}, {"frequency_cm-1": 435, "symmetry": "Au (∥ c)", "relative_intensity": 0, "raman_active": false, "kinetic_energy": "O 92%", "motion": "bends PO₄ groups"}, {"frequency_cm-1": 439, "symmetry": "Ag", "relative_intensity": null, "raman_active": true, "kinetic_energy": "O 91%", "motion": "bends PO₄ groups"}, {"frequency_cm-1": 440, "symmetry": "Ag", "relative_intensity": null, "raman_active": true, "kinetic_energy": "O 96%", "motion": "bends PO₄ groups"}, {"frequency_cm-1": 449, "symmetry": "Eg", "relative_intensity": null, "raman_active": true, "kinetic_energy": "O 90%", "motion": "bends PO₄ groups"}, {"frequency_cm-1": 472, "symmetry": "Au (∥ c)", "relative_intensity": 0, "raman_active": false, "kinetic_energy": "O 61%, Ti 37%"}, {"frequency_cm-1": 533, "symmetry": "Eg", "relative_intensity": null, "raman_active": true, "kinetic_energy": "O 61%, P 38%", "motion": "bends PO₄ groups"}, {"frequency_cm-1": 534, "symmetry": "Eu (⊥ c)", "relative_intensity": 0, "raman_active": false, "kinetic_energy": "O 61%, P 37%", "motion": "bends PO₄ groups"}, {"frequency_cm-1": 555, "symmetry": "Ag", "relative_intensity": null, "raman_active": true, "kinetic_energy": "O 61%, P 39%", "motion": "bends PO₄ groups"}, {"frequency_cm-1": 559, "symmetry": "Au (∥ c)", "relative_intensity": 0, "raman_active": false, "kinetic_energy": "O 59%, P 34%", "motion": "bends PO₄ groups"}, {"frequency_cm-1": 576, "symmetry": "Au (∥ c)", "relative_intensity": 2, "raman_active": false, "kinetic_energy": "O 52%, P 41%", "motion": "bends PO₄ groups"}, {"frequency_cm-1": 586, "symmetry": "Eu (⊥ c)", "relative_intensity": 3, "raman_active": false, "kinetic_energy": "O 50%, P 36%", "motion": "bends PO₄ groups"}, {"frequency_cm-1": 597, "symmetry": "Eg", "relative_intensity": null, "raman_active": true, "kinetic_energy": "O 60%, P 27%", "motion": "bends PO₄ groups"}, {"frequency_cm-1": 599, "symmetry": "Ag", "relative_intensity": null, "raman_active": true, "kinetic_energy": "O 54%, P 29%, Ti 17%", "motion": "bends PO₄ groups"}, {"frequency_cm-1": 628, "symmetry": "Au (∥ c)", "relative_intensity": 6, "raman_active": false, "kinetic_energy": "O 56%, P 42%", "motion": "bends PO₄ groups"}, {"frequency_cm-1": 646, "symmetry": "Eg", "relative_intensity": null, "raman_active": true, "kinetic_energy": "O 60%, P 30%", "motion": "bends PO₄ groups"}, {"frequency_cm-1": 664, "symmetry": "Eu (⊥ c)", "relative_intensity": 0, "raman_active": false, "kinetic_energy": "O 63%, P 26%", "motion": "bends PO₄ groups"}, {"frequency_cm-1": 686, "symmetry": "Ag", "relative_intensity": null, "raman_active": true, "kinetic_energy": "O 65%, P 23%", "motion": "bends PO₄ groups"}, {"frequency_cm-1": 948, "symmetry": "Eu (⊥ c)", "relative_intensity": 100, "raman_active": false, "kinetic_energy": "O 62%, P 37%", "motion": "stretches P–O antisymmetrically"}, {"frequency_cm-1": 951, "symmetry": "Eg", "relative_intensity": null, "raman_active": true, "kinetic_energy": "O 64%, P 36%", "motion": "stretches P–O antisymmetrically"}, {"frequency_cm-1": 973, "symmetry": "Eu (⊥ c)", "relative_intensity": 22, "raman_active": false, "kinetic_energy": "O 66%, P 34%", "motion": "stretches P–O antisymmetrically"}, {"frequency_cm-1": 974, "symmetry": "Eg", "relative_intensity": null, "raman_active": true, "kinetic_energy": "O 62%, P 37%", "motion": "stretches P–O antisymmetrically"}, {"frequency_cm-1": 1000, "symmetry": "Au (∥ c)", "relative_intensity": 46, "raman_active": false, "kinetic_energy": "O 66%, P 33%", "motion": "stretches P–O antisymmetrically"}, {"frequency_cm-1": 1005, "symmetry": "Ag", "relative_intensity": null, "raman_active": true, "kinetic_energy": "O 63%, P 36%", "motion": "stretches P–O antisymmetrically"}, {"frequency_cm-1": 1047, "symmetry": "Eg", "relative_intensity": null, "raman_active": true, "kinetic_energy": "O 70%, P 29%", "motion": "stretches P–O antisymmetrically"}, {"frequency_cm-1": 1048, "symmetry": "Eu (⊥ c)", "relative_intensity": 54, "raman_active": false, "kinetic_energy": "O 77%, P 23%", "motion": "stretches P–O"}, {"frequency_cm-1": 1067, "symmetry": "Ag", "relative_intensity": null, "raman_active": true, "kinetic_energy": "O 59%, P 41%", "motion": "stretches P–O antisymmetrically"}, {"frequency_cm-1": 1069, "symmetry": "Au (∥ c)", "relative_intensity": 10, "raman_active": false, "kinetic_energy": "O 92%", "motion": "stretches P–O"}, {"frequency_cm-1": 1082, "symmetry": "Ag", "relative_intensity": null, "raman_active": true, "kinetic_energy": "O 98%", "motion": "stretches P–O symmetrically"}, {"frequency_cm-1": 1082, "symmetry": "Eu (⊥ c)", "relative_intensity": 21, "raman_active": false, "kinetic_energy": "O 78%, P 21%", "motion": "stretches P–O"}, {"frequency_cm-1": 1083, "symmetry": "Eg", "relative_intensity": null, "raman_active": true, "kinetic_energy": "O 85%", "motion": "stretches P–O"}, {"frequency_cm-1": 1161, "symmetry": "Au (∥ c)", "relative_intensity": 10, "raman_active": false, "kinetic_energy": "O 71%, P 29%", "motion": "stretches P–O antisymmetrically"}, {"frequency_cm-1": 1217, "symmetry": "Ag", "relative_intensity": null, "raman_active": true, "kinetic_energy": "O 69%, P 31%", "motion": "stretches P–O antisymmetrically"}, {"frequency_cm-1": 1259, "symmetry": "Au (∥ c)", "relative_intensity": 4, "raman_active": false, "kinetic_energy": "O 67%, P 33%", "motion": "stretches P–O antisymmetrically"}]}, "structure": {"cell": {"a": 8.574, "c": 21.021}, "sites": [["Mn", "3a", 0, 0, 0], ["Ti", "6c", 0, 0, 0.1468], ["Ti", "6c", 0, 0, 0.3658], ["P", "18f", 0.0063, 0.2906, 0.7469], ["O", "18f", 0.0078, 0.1905, 0.8077], ["O", "18f", 0.0217, 0.1963, 0.6884], ["O", "18f", 0.0202, 0.8373, 0.9202], ["O", "18f", 0.0322, 0.2, 0.4158]], "relaxed_in": "r²SCAN+U (U = 1.7 eV on Mn and 1.4 eV on Ti)", "starting_structure": "a calculated one from the Materials Project"}, "ground_state": {"method": "r²SCAN+U", "program": "dft", "energy_above_hull_meV_per_atom": 0, "magnetic_order": "ferromagnetic", "kind_of_order_is_decided_in_this_method": false}, "notes_on_the_results": {"notes": ["The Born charges, as means over directions and each element's atoms, are 2.57 for Mn, 5.81 for Ti, 4.68 for P and −2.24 for O. A line's dipole needn't follow from the mean Born charges, since their principal values run from 2.23 to 3.26 for Mn, from 3.69 to 5.50 for P and from −4.76 to −0.99 for O.", "The remaining notes are on the crystal's structure and ground state.", "The magnetic order is undecided, since the lowest states are too close to rank with confidence. The spins lie 8.6 Å or more apart and hardly couple, so they would be paramagnetic at all but the lowest temperatures.", "The gap depends on the order: in r²SCAN+U and on the same k-points, another state, with opposed spins and no net moment, has a gap that is 0.08 eV wider."]}, "run_times": {"this_property": ["r²SCAN+U finite-difference Γ-point phonons with their ground state (35 atoms, 3×3×3 k-mesh, spin-polarised): 18 min on 16 vCPUs (AMD EPYC).", "r²SCAN+U single point with Berry-phase polarisation, 36 runs (35 atoms, 3×3×3 k-mesh, spin-polarised): 60 s to 2.8 min each on 16 vCPUs (AMD EPYC), summing to 81 min.", "HSE06 single point (35 atoms, 9 k-points, spin-polarised): 38 s on 16 vCPUs (AMD EPYC).", "HSE06 DFPT permittivity and Born charges with their ground state (35 atoms, 9 k-points, spin-polarised): 11 min on 32 vCPUs (AMD EPYC).", "Together these used 32 vCPU-hours."]}}